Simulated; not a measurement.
{"formula": "Cs2SnBr6", "space_group": "Fm-3m", "property": "an insulator's optical gap, which is its quasiparticle gap less the exciton's binding", "method": {"name": "G₀W₀ with the Bethe–Salpeter equation, starting from the crystal as relaxed in r²SCAN+rVV10", "program": "dft", "as_run": ["Optical gap by G₀W₀ and the Bethe–Salpeter equation, in the DFT code, from r²SCAN's states on its structure from r²SCAN+rVV10. Spin–orbit coupling, phonons and the ions' screening are left out."], "by_quantity": ["optical gap: G₀W₀ and the Bethe–Salpeter equation, for the lowest exciton, which may be dark or indirect"], "in_general": "The lowest singlet exciton's binding energy is taken off G₀W₀'s gap from r²SCAN, which copper can make 1 eV too low. Spin–orbit coupling, phonons and the ions' screening are left out. The result missed 45 measured optical gaps above 3 eV by 0.4 eV on average, against HSE06's 0.8. It was 0.3 eV too high in d⁰ and f⁰ oxides under 5 eV, probably partly because our basis is incomplete, and averaged 0.3 too low above 5 eV. The DFT code calculates the quasiparticle levels and solves the equation. Our own scripts extrapolate both in k-points and basis, subtract the binding from the gap, and use the Wannier–Mott formula for an exciton that is too wide.", "caveats": ["No parameter was fitted to measurement, but r²SCAN is G₀W₀'s usual start here because it came nearest to measured gaps in tests, which may have included this crystal."]}, "notes": ["Optical gap by G₀W₀ and the Bethe–Salpeter equation, in the DFT code, from r²SCAN's states on its structure from r²SCAN+rVV10. Spin–orbit coupling, phonons and the ions' screening are left out."], "values": {"optical_gap_by_G₀W₀_and_the_Bethe–Salpeter_equation_in_eV": 2.96, "energy_of_the_lowest_direct_exciton_by_G₀W₀_and_the_Bethe–Salpeter_equation_in_eV": 2.97, "excess_of_the_least_direct_gap_over_the_band_gap_by_G₀W₀_before_the_exciton_in_eV": 0.02, "binding_energy_of_the_exciton_that_the_optical_gap_counts_in_eV": 0.62, "band_gap_by_G₀W₀_before_the_exciton_in_eV": 3.58, "is_found_to_have_a_dark_or_weak_lowest_exciton_with_no_bright_line_within_0.4_eV_(counted_as_no_if_its_brightness_isn't_calculated)": true}, "structure": {"cell": {"a": 10.778}, "sites": [["Cs", "8c", 0.25, 0.25, 0.25], ["Sn", "4a", 0, 0, 0], ["Br", "24e", 0.2434, 0, 0]], "relaxed_in": "r²SCAN+rVV10", "starting_structure": "a calculated one from the Materials Project"}, "notes_on_the_results": {"notes": ["Band gap by G₀W₀: 3.58 eV, indirect, from a point near k = (0.33, 0, 0) to Γ. At their nearest, the two edges' k-points lie 0.19 Å⁻¹ apart. The least direct gap is 3.59 eV, at Γ. Other k-points, in another valley or along a flat band, lie so near an edge in energy that whether the gap is direct is too close to tell. Taken at face value, the valence band is 0.04 eV lower at X than at a point near k = (0.33, 0, 0). Here k is in the reciprocal axes of the conventional cell.", "On r²SCAN's bands, all moved by one shift, the equation binds the lowest singlet exciton by 0.66 eV below the least direct gap, with an electronic permittivity of 3.06 in the random-phase approximation, after numerical corrections to the 0.64 and 0.63 eV that meshes of 125 and 343 k-points give. On G₀W₀'s own levels, by a run on a coarse mesh, that becomes 0.62 eV.", "The lowest singlet (3 states alike) is dark, with an oscillator strength under 0.0001 per nm³. It sets the optical gap all the same, since it can still absorb a little, by itself or with a phonon. The first bright line lies about 438 meV above it.", "Optical gap: 2.96 eV, with a numerical error of about 0.07 eV. The binding energy is taken off the band gap, which lies a little under the least direct one.", "Spin–orbit coupling narrows r²SCAN's gap by 0.09 eV, which isn't included."], "on_the_method": {"uncertainty_of_the_calculation": {"optical gap": "0.07 eV"}}}, "run_times": {"this_calculation": ["G₀W₀@r²SCAN quasiparticle energies with their ground state, 5 runs (9 atoms): from 10 s (1 k-point, 748 bands, 100 eV screening cutoff) to 53 s (1 k-point, 1,577 bands, 165 eV screening cutoff) on 4 vCPUs (AMD EPYC), summing to 2.5 min.", "G₀W₀@r²SCAN quasiparticle energies with their ground state (9 atoms, 1 k-point, 3,050 bands, 260 eV screening cutoff): 41 s on 16 vCPUs (Intel Xeon).", "r²SCAN+rVV10 single point with band energies (9 atoms, 3×3×3 k-mesh, bands at 1 k-point): 5 s on 4 vCPUs (AMD EPYC).", "r²SCAN single point, 2 runs (9 atoms): 5 s (5×5×5 k-mesh) and 6 s (3×3×3 k-mesh) on 4 vCPUs (AMD EPYC).", "r²SCAN single point with band energies, 4 runs (9 atoms): from 4 s (3×3×3 k-mesh, bands at 2 k-points) to 17 s (5×5×5 k-mesh, bands at 53 k-points) on 4 vCPUs, summing to 33 s.", "r²SCAN DFPT permittivity and Born charges with their ground state (9 atoms, 4×4×4 k-mesh, 4×4×4 k-mesh for the field's response in a reduced basis, 8×8×8 k-mesh for the sum of the electric susceptibility): 2.7 min on 4 vCPUs (Intel Xeon).", "BSE@r²SCAN singlet and triplet excitons with their ground state and RPA screening, 5 runs (9 atoms): from 11 s (16 k-points, 14 valence and 1 conduction band, 251 empty bands in the screening, 50 eV screening cutoff) to 6.8 min (7×7×7 k-mesh, 14 valence and 1 conduction band, 251 empty bands in the screening, 50 eV screening cutoff) on 16 vCPUs, summing to 9.0 min.", "BSE@G₀W₀@r²SCAN singlet exciton with its quasiparticle energies and ground state (9 atoms, 16 k-points, 14 valence and 1 conduction band, 711 empty bands in the screening, 100 eV screening cutoff): 54 s on 16 vCPUs (AMD EPYC).", "r²SCAN+SOC single point with band energies (9 atoms, 3×3×3 k-mesh, with a search for the band edges over many further k-points): 6 s on 16 vCPUs (AMD EPYC).", "Together these used 3.3 vCPU-hours."]}}